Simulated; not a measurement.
{"formula": "CaLaBiO", "space_group": "P4/nmm", "property": "relaxed structure and formation energy", "method": {"name": "r²SCAN+rVV10", "program": "dft"}, "notes": ["A learned potential took the relaxation's first steps, and DFT finished it. No distortion of lower symmetry was looked for, except any that an order of spins or orbitals brings, so the crystal may be unstable against one.", "The hull is built from a list of measured and predicted phases of these elements, in the same method. Most of those were relaxed by a learned potential and then loosely by DFT, which in a few left the potential's cell as it was.", "Without spin–orbit coupling, which lowers free atoms of Tl, Pb, Bi and Po, the cohesive energy is too high.", "The states at the Fermi level are averaged over about 0.1 eV.", "The formation energy is relative to fcc Ca, double hcp La, rhombohedral Bi and O₂ molecules.", "Our list of phases has no other structure of this formula, so none was compared."], "caution": "Some of these results are doubtful; see the notes after them.", "structure": {"origin_choice": 2, "cell": {"a": 4.761, "c": 8.972}, "sites": [["Ca", "2c", 0.25, 0.25, 0.3396], ["La", "2a", 0.75, 0.25, 0], ["Bi", "2c", 0.25, 0.25, 0.702], ["O", "2c", 0.25, 0.25, 0.0822]], "relaxed_in": "r²SCAN+rVV10", "before_relaxation": {"source": "a calculated one from the Alexandria database", "space_group": "P4/nmm", "origin_choice": 2, "cell": {"a": 4.8, "c": 9.062}, "sites": [["Ca", "2c", 0.25, 0.25, 0.3372], ["La", "2a", 0.75, 0.25, 0], ["Bi", "2c", 0.25, 0.25, 0.7008], ["O", "2c", 0.25, 0.25, 0.0795]]}}, "values": {"formation_energy_eV_per_atom": -2.201, "energy_above_hull_meV_per_atom": 92, "cohesive_energy_eV_per_atom": 5.16, "band_gap_eV": 0.0, "states_at_fermi_level_per_eV_per_atom": 0.18, "unenhanced_sommerfeld_coefficient_mJ_per_K2_per_mol_of_atoms": 0.42, "density_g_per_cm3": 6.6, "volume_Å3_per_atom": 25.42, "magnetic_order": "none", "formation_energy_with_spin_orbit_eV_per_atom": -2.195, "band_gap_with_spin_orbit_eV": 0.0, "states_at_fermi_level_with_spin_orbit_per_eV_per_atom": 0.12, "dimensions_of_bonding": 3, "is_polar": false, "nearest_neighbours_Å": {"Ca–O": 2.31, "La–O": 2.49, "Ca–Bi": 3.25}, "neighbours": {"Ca": "1 O at 2.31 Å and 5 Bi (1 at 3.25 and 4 at 3.39 Å)", "La": "4 O at 2.49 Å, 4 La at 3.37 Å and 4 Bi at 3.58 Å", "Bi": "5 Ca (1 at 3.25 and 4 at 3.39 Å) and 4 La at 3.58 Å", "O": "1 Ca at 2.31 Å and 4 La at 2.49 Å [OCaLa₄ square pyramid]"}, "shortest_distances_of_other_pairs_Å": {"Ca–La": 3.87}, "lowest_mixture_of_other_formulas": [{"formula": "LaBi", "space_group": "Fm-3m", "share_of_atoms": 0.5, "formation_energy_eV_per_atom": -1.305, "structure_is_from": "the Materials Project"}, {"formula": "CaO", "space_group": "Fm-3m", "share_of_atoms": 0.5, "formation_energy_eV_per_atom": -3.28, "structure_is_from": "the Materials Project"}], "energy_above_that_mixture_meV_per_atom": 92}, "notes_on_the_results": {"notes": ["The values with spin–orbit coupling rest on a further run, with no atom moved. All the others leave it out. The coupling's change in the states at the Fermi level is only rough, above all near a band's edge, since its tetrahedra aren't corrected for the bands' curvature. The states vary steeply with energy near the Fermi level, so their average can be far from the density at that level itself.", "Through its 4 O, La shares edges with 4 La, and corners with 4 La (La–O–La 146°). That count leaves out Ca and Bi.", "No moments survive from a start with parallel spins.", "It has no gap, as the valence and conduction bands overlap, by at least 0.21 eV.", "With spin–orbit coupling it has no gap, as the valence and conduction bands overlap by at least 0.03 eV. Without it there is none, as they overlap by at least 0.21 eV. The two overlaps come from different k-points, so a change in them needn't all be the coupling's.", "Its bands, in r²SCAN+rVV10, touch or overlap only slightly, and that functional can close a real gap."], "on_the_method": {"known_error": "On compounds with a large volume per atom in our tests, it missed measured formation enthalpies by 0.06 eV per atom and volumes by 1.7% on average. Its competing phases and elements may have used any of our builds. Put on one zero, their energies agreed within 0.13 meV per atom in nine of ten, but about one magnetic run in fifty ended in another state."}}, "run_times": {"relaxation_and_ground_state": ["The learned potential PET-MAD, first guess at the structure, which DFT may not use (8 atoms): 16 s on 4 vCPUs (AMD EPYC).", "r²SCAN+rVV10 single point, 4 runs (8 atoms): from 15 s (192 k-points, light settings) to 33 s (192 k-points, spin-polarised, light settings) on 4 vCPUs (Intel Xeon), summing to 93 s.", "r²SCAN+rVV10 relaxation (8 atoms, 192 k-points, 5 steps): 15 s on 16 vCPUs (Intel Xeon).", "r²SCAN+rVV10 single point with band energies, 2 runs (8 atoms, 192 k-points): 9 s (bands at 343 k-points) and 13 s (bands at 121 k-points) on 16 vCPUs.", "r²SCAN+rVV10 single point with band energies, 2 runs (8 atoms, 192 k-points): 19 s (bands at 11 k-points) and 23 s (bands at 14 k-points) on 4 vCPUs (Intel Xeon).", "r²SCAN+rVV10 single point with density of states (8 atoms, 108 k-points, 864-point k-mesh for the density of states): 24 s on 4 vCPUs (Intel Xeon).", "r²SCAN+rVV10+SOC single point with density of states (8 atoms, 108 k-points, 864-point k-mesh for the density of states): 36 s on 16 vCPUs (Intel Xeon).", "r²SCAN+rVV10+SOC single point with band energies (8 atoms, 108 k-points, bands at 13 k-points): 6 s on 16 vCPUs (AMD EPYC).", "Together these used 33 vCPU-minutes."]}}